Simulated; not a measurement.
{"material": "amorphous SiO₂/largely crystalline HfO₂ with an oxide layer of 50% P and 50% U", "family": "dipole layers between amorphous silica and largely crystalline hafnia", "design": {"dopant": "U", "codopant": "P", "share": 50}, "added_cations_1e14_per_cm2": {"P": 3.63, "U": 3.63}, "method": "Learned potentials made this structure. NEP89 quenched the two films, and PET-MAD relaxed them, and then, with every mass set to 25 u, melted the middle of the stack at 5000 K, held it at 3200 K for 4.5 ps, cooled it to 1400 K in 9 ps and then to 100 K, and relaxed it. r²SCAN at 500 eV (PAW, Γ point, dipole correction) then relaxed it for up to 12 steps, towards 0.12 eV/Å. Atoms tagged 0 stayed where the potentials put them, and those tagged 2 moved as one body. The undoped stacks' and crystalline oxides' values were calculated beforehand in the DFT code, with the same PAW files. A threshold shift is the vacuum step of a blank, which is the same stack with a layer of HfO₂, less this stack's. In trials with P alone, no chain of bonds joined the silica to the hafnia in 3 of 16 cells. The shift of such a cell is that of two separate faces with the oxide between them, and not of a bonded gate stack.", "check_against_measurements": "This method missed its check: for six elements, differences between mean shifts were 0.32 V off, where 0.25 was allowed and predicting no change gives 0.44. That supports a large change's direction, and not its size. The other quantities are unchecked. No measured shift was compared for P. No measured shift was compared for U.", "limits": "There is no silicon channel, gate metal or fixed charge, and the layer was put at the interface by hand. The potentials have no explicit long-range electrostatics. PET-MAD's energies favour large dipoles more than r²SCAN's do, so it probably exaggerates differences between layers. The slab's free faces can set its gap. The melt's height is fixed by an assumed volume for each oxide, which the added thickness mostly repeats.", "note": "This is one small glass. Its step scatters from glass to glass by 0.6 to 1.2 V, depending on the layer, so only the mean of many is a prediction. A state's shares are as the DFT code divides it among the atoms, and another division would give other shares.", "zero_of_the_shifts": "The blank only adds HfO₂ to HfO₂, which should shift nothing, yet its vacuum step lies 0.26 ± 0.05 V from that of the stack with no layer, for an unknown cause. So the zero of these shifts is unsure by about that much, and those from the blank were mostly more negative than the measured ones.", "threshold_shift_of_all_cells_V": {"mean": -0.467, "standard_error": 0.073, "cells": 119, "mean_from_the_stack_with_no_layer": -0.19}, "left_out_of_the_mean_because": "the gap was under 0.2 eV", "r2SCAN": {"vacuum_step_hafnia_less_silica_eV": -1.572, "slab_gap_eV": 0.009, "highest_filled_state_shares": {"O": 0.94, "Si": 0.02, "Hf": 0.0, "P": 0.0, "U": 0.04}, "lowest_empty_state_shares": {"O": 0.07, "Si": 0.0, "Hf": 0.0, "P": 0.0, "U": 0.92}, "threshold_shift_V": 0.277, "largest_force_left_eV_per_angstrom": 0.06, "dopants": {"P": {"effective_coordination_number": 3.93, "oxygen_bond_angstrom": 1.539, "share_of_its_oxygens_on_Si": 0.31, "share_of_its_oxygens_on_Hf": 0.5}, "U": {"effective_coordination_number": 4.4, "oxygen_bond_angstrom": 2.053, "share_of_its_oxygens_on_Si": 0.25, "share_of_its_oxygens_on_Hf": 0.44}}, "Si_O_Si_bridges": 42, "oxygens_on_one_Si": 12, "O_O_bonds": 1}, "structure_from_the_learned_potentials": {"cell_angstrom": [10.5, 10.5, 31.0], "elements": "O O Si O O O O Si O O O Si O O O Si O Si Si O O O O O O O Si O Si Si O O O Si O O Si O Si O Si O O O O Si O O Si O Si O O O O Si O O Si O O Si Si O O Si Si O Si Si O O O O Hf O O O O O O O O O Hf Hf O Hf Hf O O Hf O Hf O O O Hf O Hf Hf O O O O O O Hf Hf O O O Hf Hf O O Hf O Hf O O Hf O O O Hf O O O O Hf Hf O Hf O O O Hf O O O O Hf Hf O O P U O O O O O P U P O O O O O O O O O O U O P O O U O O", "tags": "100010011000011001001011001001101010111110011001111100111000010011110011221211122212221211122112112121212221221112121211222212211112221121112121111111111111111111111111111111", "positions_angstrom": [[6.318, 8.746, 10.092], [10.329, 9.98, 5.707], [3.38, 1.358, 6.41], [6.757, 5.049, 8.604], [0.842, 9.394, 10.129], [6.169, 8.656, 5.906], [4.841, 9.188, 8.089], [3.556, 9.401, 12.064], [8.18, 6.572, 11.863], [3.032, 5.545, 5.481], [8.821, 7.913, 5.783], [7.364, 7.682, 6.45], [7.902, 3.769, 6.635], [8.88, 9.459, 9.634], [5.294, 1.347, 10.186], [0.332, 0.782, 6.525], [10.494, 8.426, 7.815], [4.087, 2.148, 9.428], [10.331, 9.633, 8.904], [9.469, 2.91, 8.631], [8.825, 4.362, 10.715], [4.723, 3.605, 9.231], [4.756, 6.57, 9.369], [7.385, 0.147, 8.222], [10.488, 4.592, 6.926], [1.016, 7.548, 5.516], [10.045, 3.696, 9.897], [3.54, 8.05, 6.144], [9.413, 3.357, 7.07], [5.538, 5.622, 15.502], [2.542, 6.864, 17.908], [0.295, 0.471, 8.128], [0.296, 2.653, 10.876], [10.304, 8.426, 6.185], [5.325, 4.604, 14.126], [1.853, 0.997, 6.089], [0.549, 9.455, 11.709], [9.114, 6.786, 14.235], [5.711, 1.133, 11.728], [8.117, 8.94, 12.973], [1.738, 2.733, 11.553], [9.912, 2.078, 6.203], [6.963, 6.157, 6.146], [3.869, 8.435, 13.306], [0.734, 4.716, 9.404], [3.625, 4.202, 6.248], [1.872, 6.428, 7.647], [2.011, 9.864, 12.281], [7.434, 9.162, 8.981], [3.78, 8.744, 10.587], [5.47, 5.065, 9.558], [2.886, 2.222, 10.575], [3.558, 1.579, 8.017], [3.666, 2.724, 5.558], [5.586, 2.601, 12.587], [4.87, 8.245, 9.484], [4.582, 0.158, 12.323], [4.324, 0.111, 5.943], [2.386, 6.914, 6.163], [5.187, 4.408, 6.615], [7.48, 7.823, 8.049], [8.474, 0.021, 12.778], [4.714, 9.126, 6.487], [2.556, 3.998, 7.471], [10.466, 8.03, 12.28], [7.687, 5.078, 11.583], [8.992, 7.596, 12.833], [2.031, 4.241, 12.294], [6.7, 4.818, 6.992], [1.29, 4.928, 7.883], [9.932, 0.085, 12.059], [6.434, 0.669, 7.405], [6.501, 5.73, 25.454], [1.251, 8.484, 23.694], [2.958, 4.747, 17.83], [1.243, 5.757, 23.502], [10.075, 4.7, 21.892], [1.561, 3.16, 17.38], [9.994, 6.543, 16.917], [4.755, 8.486, 23.682], [4.754, 0.511, 23.497], [6.502, 0.48, 25.45], [6.329, 4.795, 21.698], [2.999, 5.732, 25.448], [10.004, 9.604, 23.991], [8.25, 1.767, 25.087], [3.739, 4.833, 19.568], [8.25, 7.016, 25.084], [8.489, 0.624, 21.462], [4.088, 2.854, 17.307], [0.762, 0.875, 16.016], [4.751, 1.769, 25.08], [4.75, 3.235, 23.691], [6.667, 8.508, 20.212], [3.182, 1.513, 21.394], [10.001, 8.169, 25.519], [6.742, 2.696, 14.838], [5.005, 0.783, 21.281], [6.499, 8.172, 25.506], [4.427, 5.653, 21.261], [4.751, 7.021, 25.075], [7.917, 7.029, 20.446], [6.499, 2.922, 25.515], [0.927, 5.196, 18.78], [1.247, 3.232, 23.691], [9.998, 5.727, 25.454], [8.257, 8.481, 23.693], [7.341, 0.917, 15.718], [9.996, 4.351, 23.984], [9.998, 2.92, 25.511], [5.034, 9.844, 19.819], [5.101, 7.25, 20.189], [8.213, 5.248, 21.165], [2.998, 4.352, 23.984], [0.261, 7.039, 20.381], [3.004, 8.171, 25.505], [1.357, 8.508, 21.463], [10.004, 0.479, 25.463], [0.61, 7.274, 18.423], [1.145, 3.223, 20.17], [2.999, 2.921, 25.511], [3.004, 9.604, 23.98], [8.257, 0.505, 23.506], [4.752, 5.756, 23.498], [4.375, 5.353, 16.549], [1.249, 1.768, 25.083], [3.006, 0.48, 25.448], [3.003, 8.838, 16.307], [8.785, 4.189, 19.574], [8.146, 10.046, 19.545], [1.465, 2.195, 21.832], [6.501, 4.353, 23.985], [8.248, 3.228, 23.691], [1.248, 7.018, 25.083], [6.808, 1.645, 21.423], [5.297, 8.511, 17.518], [8.248, 5.756, 23.502], [1.268, 5.248, 20.913], [6.025, 1.286, 17.28], [10.009, 1.774, 21.616], [1.247, 0.509, 23.502], [10.1, 9.536, 21.857], [6.508, 9.604, 23.98], [10.272, 3.298, 18.658], [7.068, 5.332, 15.961], [10.124, 9.149, 18.313], [4.76, 1.658, 18.059], [9.152, 5.244, 15.607], [3.669, 0.538, 17.845], [5.012, 1.98, 19.497], [1.948, 8.877, 19.432], [3.714, 0.693, 15.065], [7.245, 0.675, 11.894], [9.2, 10.34, 18.39], [3.737, 8.645, 18.587], [1.563, 3.682, 13.717], [2.947, 9.508, 21.923], [0.242, 4.283, 14.144], [6.649, 9.582, 21.834], [6.164, 5.025, 11.039], [1.488, 2.175, 13.129], [2.629, 6.769, 21.343], [9.374, 3.687, 16.78], [8.463, 10.473, 17.063], [7.543, 4.197, 13.02], [5.48, 7.144, 14.993], [4.562, 9.01, 15.216], [6.275, 10.008, 14.912], [6.277, 3.493, 13.651], [2.585, 3.657, 14.822], [8.568, 0.786, 14.176], [2.399, 1.653, 16.125], [9.827, 1.198, 18.759], [2.816, 4.245, 21.929]]}, "structure_after_r2SCAN": {"cell_angstrom": [10.5, 10.5, 31.0], "elements": "O O Si O O O O Si O O O Si O O O Si O Si Si O O O O O O O Si O Si Si O O O Si O O Si O Si O Si O O O O Si O O Si O Si O O O O Si O O Si O O Si Si O O Si Si O Si Si O O O O Hf O O O O O O O O O Hf Hf O Hf Hf O O Hf O Hf O O O Hf O Hf Hf O O O O O O Hf Hf O O O Hf Hf O O Hf O Hf O O Hf O O O Hf O O O O Hf Hf O Hf O O O Hf O O O O Hf Hf O O P U O O O O O P U P O O O O O O O O O O U O P O O U O O", "tags": "100010011000011001001011001001101010111110011001111100111000010011110011221211122212221211122112112121212221221112121211222212211112221121112121111111111111111111111111111111", "positions_angstrom": [[6.332, 8.763, 10.074], [10.329, 9.98, 5.707], [3.38, 1.358, 6.41], [6.757, 5.049, 8.604], [0.882, 9.344, 10.088], [6.169, 8.656, 5.906], [4.841, 9.188, 8.089], [3.621, 9.277, 12.055], [8.201, 6.446, 11.928], [3.032, 5.545, 5.481], [8.821, 7.913, 5.783], [7.364, 7.682, 6.45], [7.902, 3.769, 6.635], [8.897, 9.438, 9.642], [5.41, 1.308, 10.132], [0.332, 0.782, 6.525], [10.494, 8.426, 7.815], [4.174, 2.105, 9.413], [10.331, 9.633, 8.904], [9.469, 2.91, 8.631], [8.877, 4.273, 10.751], [4.723, 3.605, 9.231], [4.802, 6.544, 9.381], [7.444, 0.127, 8.157], [10.488, 4.592, 6.926], [1.016, 7.548, 5.516], [10.093, 3.658, 9.898], [3.54, 8.05, 6.144], [9.413, 3.357, 7.07], [5.679, 5.325, 15.502], [2.724, 6.46, 17.851], [0.295, 0.471, 8.128], [0.398, 2.615, 10.827], [10.304, 8.426, 6.185], [5.41, 4.336, 14.134], [1.853, 0.997, 6.089], [0.613, 9.295, 11.675], [9.332, 6.539, 14.225], [5.801, 0.982, 11.668], [8.256, 8.772, 13.058], [1.83, 2.581, 11.527], [9.912, 2.078, 6.203], [6.963, 6.157, 6.146], [4.02, 8.302, 13.268], [0.743, 4.717, 9.402], [3.625, 4.202, 6.248], [1.872, 6.428, 7.647], [2.063, 9.658, 12.292], [7.454, 9.178, 8.965], [3.791, 8.657, 10.562], [5.496, 5.039, 9.583], [2.973, 2.082, 10.546], [3.558, 1.579, 8.017], [3.666, 2.724, 5.558], [5.694, 2.429, 12.542], [4.9, 8.222, 9.468], [4.624, 0.056, 12.237], [4.324, 0.111, 5.943], [2.386, 6.914, 6.163], [5.187, 4.408, 6.615], [7.48, 7.823, 8.049], [8.566, -0.151, 12.778], [4.714, 9.126, 6.487], [2.556, 3.998, 7.471], [10.533, 7.852, 12.2], [7.722, 4.958, 11.62], [9.107, 7.414, 12.873], [2.236, 3.986, 12.388], [6.7, 4.818, 6.992], [1.29, 4.928, 7.883], [10.001, -0.078, 12.026], [6.445, 0.654, 7.366], [6.839, 5.241, 25.437], [1.589, 7.995, 23.676], [3.134, 4.349, 17.809], [1.581, 5.267, 23.485], [10.421, 4.23, 21.872], [1.751, 2.713, 17.349], [10.165, 6.149, 16.926], [5.093, 7.997, 23.665], [5.091, 0.022, 23.48], [6.839, -0.009, 25.432], [6.651, 4.347, 21.683], [3.336, 5.242, 25.431], [10.342, 9.115, 23.974], [8.587, 1.278, 25.069], [3.871, 4.443, 19.565], [8.588, 6.527, 25.067], [8.83, 0.129, 21.437], [4.285, 2.48, 17.376], [1.003, 0.483, 15.876], [5.089, 1.28, 25.063], [5.088, 2.745, 23.674], [6.957, 8.051, 20.166], [3.464, 1.01, 21.375], [10.339, 7.68, 25.501], [6.849, 2.421, 14.803], [5.304, 0.295, 21.268], [6.837, 7.682, 25.488], [4.739, 5.199, 21.223], [5.089, 6.532, 25.058], [8.225, 6.576, 20.406], [6.837, 2.432, 25.498], [1.14, 4.763, 18.723], [1.585, 2.742, 23.674], [10.336, 5.238, 25.437], [8.595, 7.992, 23.676], [7.558, 0.666, 15.729], [10.334, 3.862, 23.967], [10.335, 2.43, 25.494], [5.366, 9.408, 19.796], [5.4, 6.773, 20.146], [8.537, 4.819, 21.17], [3.335, 3.863, 23.967], [0.578, 6.578, 20.376], [3.342, 7.681, 25.488], [1.704, 8.039, 21.444], [10.342, -0.011, 25.446], [0.827, 6.872, 18.4], [1.406, 2.773, 20.099], [3.336, 2.431, 25.494], [3.342, 9.114, 23.963], [8.594, 0.016, 23.489], [5.09, 5.267, 23.481], [4.568, 4.99, 16.579], [1.587, 1.278, 25.066], [3.343, -0.01, 25.43], [3.17, 8.668, 16.456], [9.036, 3.738, 19.597], [8.432, 9.583, 19.492], [1.783, 1.779, 21.769], [6.839, 3.863, 23.968], [8.585, 2.738, 23.674], [1.586, 6.529, 25.065], [7.131, 1.115, 21.427], [5.527, 8.082, 17.443], [8.586, 5.266, 23.485], [1.594, 4.788, 20.841], [6.322, 1.063, 17.339], [10.337, 1.283, 21.62], [1.584, 0.02, 23.485], [10.421, 9.048, 21.851], [6.845, 9.114, 23.963], [10.475, 2.888, 18.597], [7.222, 5.076, 15.92], [10.385, 8.755, 18.205], [5.046, 1.332, 18.13], [9.317, 4.926, 15.561], [4.016, 0.168, 17.908], [5.295, 1.634, 19.571], [2.189, 8.471, 19.431], [3.95, 0.3, 15.038], [7.312, 0.47, 11.894], [9.45, 9.936, 18.322], [3.976, 8.231, 18.542], [1.758, 3.31, 13.761], [3.316, 9.006, 21.91], [0.49, 3.969, 14.247], [6.975, 9.052, 21.821], [6.209, 4.932, 11.052], [1.552, 1.893, 13.033], [2.952, 6.302, 21.364], [9.525, 3.345, 16.767], [8.694, 10.126, 17.018], [7.622, 4.015, 13.024], [5.524, 6.825, 14.94], [4.728, 8.719, 15.208], [6.491, 9.749, 15.016], [6.381, 3.255, 13.649], [2.795, 3.136, 14.835], [8.723, 0.657, 14.146], [2.636, 1.188, 16.218], [10.083, 0.779, 18.737], [3.11, 3.746, 21.91]]}, "run_times": ["melt and quench of 2 cells with the learned potential PET-MAD, 64 runs (174 atoms): 2,369 to 5,615 s each on 4 vCPUs (AMD EPYC, Intel Xeon).", "r²SCAN relaxation, 128 runs (174 atoms): 483 to 8,116 s each on 16 vCPUs (AMD EPYC, Intel Xeon).", "HSE06 single point, 4 runs (174 atoms): 619 to 844 s each on 16 vCPUs (AMD EPYC)."]}